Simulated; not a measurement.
{"formula": "MoPd5Au2", "space_group": "I4/mmm", "property": "orbital make-up of the electronic states", "method": {"name": "r²SCAN, with Löwdin's projections of the states", "program": "our DFT code", "known_error": "In our tests on 61 crystals, our DFT code and VASP agreed within 0.05 eV on a centre and 1 point on a share nine times in ten, but another choice of orbitals often changes a share by 10 to 60% of itself, and typically moves a centre by 0.1 eV, or by 0.3 for an early metal's d and 0.7 for a metal's p."}, "notes": ["Our DFT code projects the states on free atoms' orbitals, made orthogonal by Löwdin's method, and our own script averages over energy, so counts and shares are approximate.", "A shell's centre is the mean energy of the middle 80% of its filled states, over all its element's atoms, and its marks are the means around their 10% and 90% points. Its count includes its share of the bonds, so a formally empty shell has one too.", "Energies are from the Fermi level, and states are counted down to −12 eV, or −17 for Mo 4d. A shell may have gaps between its marks, so its centre is a mean and needn't be a level. Weight in a distant band can pull a mark far out, and the centre too.", "Densities of states are of both spins, and are converged to about 5%, except beside narrow peaks and in dips. Those at the Fermi level are averaged over about 0.1 eV, so beside a steep edge they take in its tail.", "The rest of the states lies in shells that aren't named, such as most elements' outer s, or in no orbital, as between the atoms. Most metals' empty p shells aren't projected on, so their neighbours' counts and shares take in part of that weight.", "These states are calculated without spin–orbit coupling, which would split Au 5d.", "The remaining notes are on the crystal's structure and ground state.", "r²SCAN can give a metal moments that are too large, or that the real one lacks, and can choose the wrong order."], "values": {"filled_shells": {"Mo 4d": {"electrons_per_atom": 5.0, "centre_eV": -2.99, "lower_mark_eV": -5.4, "upper_mark_eV": -0.3}, "Pd 4d": {"electrons_per_atom": 9.3, "centre_eV": -3.07, "lower_mark_eV": -5.3, "upper_mark_eV": -1.1}, "Au 5d": {"electrons_per_atom": 9.7, "centre_eV": -4.18, "lower_mark_eV": -5.9, "upper_mark_eV": -1.8}}, "states_at_the_fermi_level_per_eV_per_atom": 0.62, "mean_states_per_eV_per_atom_in_ranges_from_the_fermi_level": {"−1.5 to 0 eV": 0.93, "−0.3 to 0 eV": 0.59, "0 to 0.3 eV": 0.7, "0 to 1.5 eV": 0.65}, "shares_at_the_fermi_level_percent": {"Mo 4d": 38, "Pd 4d": 36, "Au 5d": 6, "the rest": 20}, "states_at_the_fermi_level_per_eV_per_atom_of_its_element": {"Mo 4d": 1.9, "Pd 4d": 0.36, "Au 5d": 0.15}}, "structure": {"cell": {"a": 3.971, "c": 15.789}, "sites": [["Mo", "2a", 0, 0, 0], ["Pd", "2b", 0, 0, 0.5], ["Pd", "8g", 0, 0.5, 0.1176], ["Au", "4e", 0, 0, 0.2529]], "relaxed_in": "r²SCAN", "starting_structure": "a calculated one from the Alexandria database"}, "ground_state": {"method": "r²SCAN", "program": "our DFT code", "energy_above_hull_meV_per_atom": 23, "magnetic_order": "antiferromagnetic"}, "notes_on_the_results": {"notes": ["Within 1.5 eV of the Fermi level the density of states, per eV and atom and averaged over about 0.1 eV, is highest (1.38) at the lower end of that range. Within 1.5 eV of the Fermi level it is lowest (0.29) at +1.45 eV."]}, "run_times": {"this_property": ["Our DFT code, r²SCAN single point with density of states (16 atoms, 7×7×7 k-mesh, 2,028-point k-mesh for the density of states, spin-polarised): 3.9 min on 16 vCPUs (AMD EPYC)."]}}